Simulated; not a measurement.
{"formula": "La3NiGe2", "space_group": "Pnma", "property": "Bader charges", "method": {"name": "r²SCAN, with Bader's analysis of the density", "program": "our DFT code", "known_error": "In our tests on over 100 crystals, our DFT code's and VASP's mean charges of an element differed by 0.01 e in the median, and by about 0.3 e at most, in perchlorates, where our DFT code's match a calculation with all the electrons."}, "notes": ["Sites are numbered by element in the order of the structure's list, and are given only where an element's atoms differ by 0.05 e or more.", "A Bader charge is not an oxidation state: in a salt it's usually smaller, and in an alloy it also counts how the atoms share the space.", "Our own script averages the atoms' charges, and gives any maximum of the density on a bond between two like atoms of a non-metal or metalloid to those atoms.", "Electrons between the atoms, as in an electride, count as an atom's unless the density has a maximum there."], "caution": "The crystal's structure or ground state is in some doubt; see the notes after the results.", "values": {"mean_charges_e": {"La": 1.31, "Ni": -0.79, "Ge": -1.57}, "charges_of_unlike_sites_e": {"La1": 1.36, "La2": 1.27, "La3": 1.31, "Ge1": -1.68, "Ge2": -1.46}, "mean_basin_volumes_Å3": {"La": 25.5, "Ni": 19.0, "Ge": 31.2}}, "structure": {"cell": {"a": 12.073, "b": 4.361, "c": 12.002}, "sites": [["La", "4c", 0.0627, 0.25, 0.1274], ["La", "4c", 0.2179, 0.25, 0.8041], ["La", "4c", 0.3848, 0.25, 0.0538], ["Ni", "4c", 0.1267, 0.25, 0.3657], ["Ge", "4c", 0.2995, 0.25, 0.4922], ["Ge", "4c", 0.4741, 0.25, 0.8107]], "relaxed_in": "r²SCAN", "starting_structure": "a calculated one from the Open Quantum Materials Database"}, "ground_state": {"method": "r²SCAN", "program": "our DFT code", "energy_above_hull_meV_per_atom": 2, "magnetic_order": "ferromagnetic", "kind_of_order_is_decided_in_this_method": false}, "notes_on_the_results": {"notes": ["The remaining notes are on the crystal's structure and ground state.", "The magnetic order is undecided, since a rougher run with opposed spins, which are slight within the atomic spheres, ended near or below parallel spins and wasn't followed up. DFT often gives a metal weak moments that the real one lacks, so this one's may not be real."]}, "run_times": {"this_property": ["Our DFT code, r²SCAN single point with Bader charges (24 atoms, 144 k-points, spin-polarised): 2.5 min on 16 vCPUs (AMD EPYC)."]}}